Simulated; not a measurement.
{"material": "amorphous SiO₂/largely crystalline HfO₂ with an oxide layer of 50% Be and 50% P, at 3.6×10¹⁴ cations/cm²", "family": "thinner and thicker dipole layers between amorphous silica and largely crystalline hafnia", "design": {"dopant": "P", "codopant": "Be", "share": 50, "cations": 4}, "added_cations_1e14_per_cm2": {"Be": 1.81, "P": 1.81}, "method": "Learned potentials made this structure. NEP89 quenched the two films, and PET-MAD relaxed them, and then, with every mass set to 25 u, melted the middle of the stack at 5000 K, held it at 3200 K for 4.5 ps, cooled it to 1400 K in 9 ps and then to 100 K, and relaxed it. r²SCAN at 500 eV (PAW, Γ point, dipole correction) then relaxed it for up to 12 steps, towards 0.12 eV/Å. Atoms tagged 0 stayed where the potentials put them, and those tagged 2 moved as one body. The undoped stacks' and crystalline oxides' values were calculated beforehand in the DFT code, with the same PAW files. A threshold shift is the vacuum step of a blank, which is the same stack with a layer of HfO₂, less this stack's. In trials with P alone, at eight cations a cell, no chain of bonds joined the silica to the hafnia in 3 of 16 cells. The shift of such a cell is that of two separate faces with the oxide between them, and not of a bonded gate stack. The blank's layer has as many cations as this one. What HSE06 adds to the blank is taken from a blank with eight. No cell was tested for whether bonds still join the silica to the hafnia.", "check_against_measurements": "At this dose the method failed its check. With La, Al and Y, mean shifts from the blank were 0.165 V off, where predicting no shift gives 0.166, though the three came out in the measured order. From the stack with no layer, which wasn't the check's zero, they were 0.05 V off. The measured values were interpolated or scaled from other doses, and the other elements and quantities are unchecked at this one. No measured shift was compared for Be. No measured shift was compared for P.", "limits": "There is no silicon channel, gate metal or fixed charge, and the layer was put at the interface by hand. The potentials have no explicit long-range electrostatics. PET-MAD's energies favour large dipoles more than r²SCAN's do, so it probably exaggerates differences between layers. The slab's free faces can set its gap. The melt's height is fixed by an assumed volume for each oxide, which the added thickness mostly repeats.", "note": "This is one small glass. Its step scatters from glass to glass by 0.6 to 1.2 V, depending on the layer, so only the mean of many is a prediction. A state's shares are as the DFT code divides it among the atoms, and another division would give other shares.", "zero_of_the_shifts": "The blank only adds HfO₂ to HfO₂, which should shift nothing, yet its vacuum step lies 0.21 ± 0.05 V from that of the stack with no layer, for an unknown cause. So the zero of these shifts is unsure by about that much, and those from the blank were mostly more negative than the measured ones. This layer's mean shift is negative from the blank and positive from the stack with no layer, so the calculation doesn't show which way it moves a threshold.", "threshold_shift_of_all_cells_V": {"mean": -0.17, "standard_error": 0.089, "cells": 127, "mean_from_the_stack_with_no_layer": 0.041}, "r2SCAN": {"vacuum_step_hafnia_less_silica_eV": -0.87, "slab_gap_eV": 4.014, "highest_filled_state_shares": {"O": 0.96, "Si": 0.0, "Hf": 0.04, "P": 0.0, "Be": 0.0}, "lowest_empty_state_shares": {"O": 0.41, "Si": 0.0, "Hf": 0.58, "P": 0.0, "Be": 0.0}, "threshold_shift_V": 0.579, "largest_force_left_eV_per_angstrom": 0.099, "dopants": {"Be": {"effective_coordination_number": 3.48, "oxygen_bond_angstrom": 1.565, "share_of_its_oxygens_on_Si": 0.33, "share_of_its_oxygens_on_Hf": 0.5}, "P": {"effective_coordination_number": 3.95, "oxygen_bond_angstrom": 1.536, "share_of_its_oxygens_on_Si": 0.12, "share_of_its_oxygens_on_Hf": 0.75}}, "Si_O_Si_bridges": 45, "oxygens_on_one_Si": 6, "O_O_bonds": 0}, "structure_from_the_learned_potentials": {"cell_angstrom": [10.5, 10.5, 28.0], "elements": "O O O O Si O O Si O Si O Si O O O O O Si Si O O Si Si Si O Si O O O Si O O O Si Si O O O Si O Si O O Si O Si O O Si O O O O O Si O O O O O O Si O Si Si O O O Si O O Si O O Hf O O O O O Hf O Hf Hf O O O Hf Hf O Hf Hf O O Hf Hf O O O O O O O O O Hf O O Hf Hf O O O O O O O Hf O O O Hf Hf Hf O Hf Hf O O O Hf O O O Hf O O O Hf O Hf O Hf O P O Be O O O O O P O Be", "tags": "11101010110011101010101001111111010100000111000000000001100111001111000111221212221211212222211111112212122121221211212111211122221221122111212211111111111", "positions_angstrom": [[2.185, 6.161, 11.543], [7.55, 6.678, 11.967], [9.84, 2.471, 11.976], [5.884, 2.443, 5.663], [10.456, 1.206, 11.197], [0.564, 1.267, 5.578], [7.411, 2.061, 12.563], [8.22, 1.629, 8.463], [8.525, 5.945, 9.556], [3.508, 5.52, 10.721], [4.979, 0.571, 7.429], [3.121, 4.092, 7.846], [5.871, 8.679, 11.714], [0.369, 9.442, 9.575], [10.441, 8.051, 11.692], [8.508, 2.124, 5.424], [8.33, 8.407, 9.892], [9.2, 8.319, 6.041], [1.422, 8.315, 9.111], [8.0, 7.351, 5.434], [5.662, 0.484, 10.273], [5.835, 0.018, 8.682], [6.441, 7.554, 12.725], [1.862, 1.843, 8.941], [3.276, 1.653, 5.794], [4.318, 7.873, 9.187], [8.286, 2.047, 9.998], [3.12, 4.913, 9.246], [10.042, 5.555, 11.632], [0.678, 6.623, 11.201], [7.823, 4.234, 11.358], [0.794, 6.894, 9.599], [7.012, 6.582, 7.712], [8.485, 5.66, 11.146], [3.934, 6.487, 6.333], [2.927, 8.613, 9.608], [9.583, 1.3, 7.66], [5.411, 6.386, 5.639], [4.66, 1.943, 6.613], [0.157, 7.94, 5.391], [6.974, 6.236, 6.11], [9.396, 10.463, 11.295], [2.947, 1.673, 10.118], [8.307, 2.731, 11.466], [1.915, 0.639, 7.849], [9.534, 1.0, 6.057], [1.792, 3.168, 7.978], [2.84, 7.321, 5.474], [8.152, 7.243, 8.672], [7.395, 0.229, 8.275], [2.162, 9.77, 5.588], [4.149, 7.168, 7.775], [7.429, 4.682, 5.792], [3.195, 5.057, 6.558], [1.643, 8.293, 5.971], [3.62, 10.195, 11.694], [4.549, 6.748, 10.33], [9.048, 9.944, 5.789], [7.467, 2.858, 7.705], [7.057, 8.09, 14.095], [3.227, 2.178, 12.715], [5.256, 10.182, 11.678], [4.41, 3.12, 7.702], [1.981, 0.748, 6.203], [2.838, 1.104, 11.658], [0.485, 1.736, 9.793], [5.506, 8.929, 8.873], [1.238, 0.629, 12.1], [7.337, 3.072, 6.097], [9.196, 7.953, 7.643], [1.437, 8.235, 7.568], [9.669, 9.021, 10.592], [3.864, 3.206, 18.882], [7.673, 5.733, 17.784], [2.276, 0.6, 22.181], [0.524, 6.999, 22.605], [4.596, 2.949, 16.521], [2.28, 9.847, 20.597], [9.154, 8.84, 16.63], [5.777, 9.854, 20.593], [9.276, 0.602, 22.179], [5.777, 7.327, 20.794], [9.361, 9.584, 18.431], [5.776, 0.604, 22.177], [6.83, 0.683, 15.656], [6.205, 8.488, 16.908], [5.776, 2.077, 20.787], [5.976, 9.757, 18.493], [7.528, 8.441, 21.077], [7.527, 4.559, 22.55], [5.776, 5.854, 22.182], [0.528, 3.187, 21.079], [4.028, 4.558, 22.553], [0.495, 3.727, 18.874], [0.457, 10.259, 14.057], [6.265, 1.886, 14.057], [5.148, 6.61, 13.228], [4.218, 5.903, 18.079], [4.157, 4.444, 11.65], [5.367, 1.28, 18.086], [0.527, 4.557, 22.55], [9.277, 7.322, 20.784], [7.803, 0.399, 18.073], [7.53, 7.001, 22.604], [7.558, 8.581, 19.048], [7.528, 3.191, 21.076], [2.277, 7.32, 20.791], [9.28, 2.928, 17.015], [4.026, 8.439, 21.081], [0.758, 2.212, 17.034], [7.527, 9.809, 22.552], [0.525, 9.806, 22.547], [7.552, 3.212, 18.907], [2.277, 2.07, 20.789], [5.606, 0.296, 13.108], [4.083, 9.079, 18.894], [4.025, 7.0, 22.609], [7.336, 2.134, 17.157], [9.278, 2.073, 20.789], [2.898, 1.274, 17.636], [1.053, 8.446, 14.419], [2.393, 4.92, 18.287], [4.026, 3.19, 21.079], [7.732, 9.378, 15.402], [6.893, 3.267, 15.575], [2.158, 9.868, 18.458], [2.276, 5.85, 22.182], [5.776, 4.605, 20.595], [4.026, 1.75, 22.605], [4.028, 9.808, 22.554], [2.104, 7.447, 15.754], [7.526, 1.751, 22.602], [9.274, 9.85, 20.594], [2.048, 3.678, 16.824], [5.908, 6.527, 17.344], [9.278, 4.6, 20.593], [0.527, 1.748, 22.608], [5.438, 5.572, 15.519], [9.031, 4.422, 18.476], [0.591, 8.622, 18.985], [9.276, 5.853, 22.176], [1.453, 6.313, 17.252], [0.528, 8.436, 21.076], [2.279, 4.599, 20.598], [4.432, 6.402, 14.581], [4.189, 7.697, 15.367], [5.424, 3.899, 15.412], [0.39, 0.574, 18.207], [2.295, 9.088, 16.729], [3.064, 5.776, 14.491], [0.822, 1.141, 15.366], [9.068, 10.19, 14.169], [4.138, 2.203, 17.748], [5.002, 3.429, 13.982], [4.018, 3.476, 12.782]]}, "structure_after_r2SCAN": {"cell_angstrom": [10.5, 10.5, 28.0], "elements": "O O O O Si O O Si O Si O Si O O O O O Si Si O O Si Si Si O Si O O O Si O O O Si Si O O O Si O Si O O Si O Si O O Si O O O O O Si O O O O O O Si O Si Si O O O Si O O Si O O Hf O O O O O Hf O Hf Hf O O O Hf Hf O Hf Hf O O Hf Hf O O O O O O O O O Hf O O Hf Hf O O O O O O O Hf O O O Hf Hf Hf O Hf Hf O O O Hf O O O Hf O O O Hf O Hf O Hf O P O Be O O O O O P O Be", "tags": "11101010110011101010101001111111010100000111000000000001100111001111000111221212221211212222211111112212122121221211212111211122221221122111212211111111111", "positions_angstrom": [[2.232, 6.16, 11.542], [7.692, 6.733, 12.013], [9.905, 2.486, 11.962], [5.884, 2.443, 5.663], [10.502, 1.19, 11.219], [0.564, 1.267, 5.578], [7.508, 2.008, 12.54], [8.22, 1.629, 8.463], [8.523, 5.949, 9.568], [3.56, 5.535, 10.726], [4.979, 0.571, 7.429], [3.121, 4.092, 7.846], [6.077, 8.81, 11.753], [0.396, 9.437, 9.577], [10.48, 8.026, 11.674], [8.508, 2.124, 5.424], [8.357, 8.413, 9.885], [9.2, 8.319, 6.041], [1.452, 8.32, 9.11], [8.0, 7.351, 5.434], [5.692, 0.522, 10.269], [5.835, 0.018, 8.682], [6.669, 7.704, 12.774], [1.862, 1.843, 8.941], [3.276, 1.653, 5.794], [4.33, 7.885, 9.18], [8.313, 2.082, 9.985], [3.162, 4.896, 9.26], [10.109, 5.524, 11.589], [0.728, 6.615, 11.182], [7.87, 4.248, 11.416], [0.854, 6.884, 9.582], [7.012, 6.582, 7.712], [8.541, 5.667, 11.16], [3.934, 6.487, 6.333], [2.953, 8.647, 9.598], [9.583, 1.3, 7.66], [5.411, 6.386, 5.639], [4.66, 1.943, 6.613], [0.157, 7.94, 5.391], [6.974, 6.236, 6.11], [9.434, 10.462, 11.284], [2.979, 1.681, 10.092], [8.372, 2.743, 11.458], [1.915, 0.639, 7.849], [9.534, 1.0, 6.057], [1.792, 3.168, 7.978], [2.84, 7.321, 5.474], [8.152, 7.243, 8.672], [7.395, 0.229, 8.275], [2.162, 9.77, 5.588], [4.149, 7.168, 7.775], [7.429, 4.682, 5.792], [3.195, 5.057, 6.558], [1.643, 8.293, 5.971], [3.705, 10.232, 11.713], [4.578, 6.778, 10.328], [9.048, 9.944, 5.789], [7.467, 2.858, 7.705], [7.34, 8.25, 14.121], [3.307, 2.235, 12.681], [5.347, 10.262, 11.716], [4.41, 3.12, 7.702], [1.981, 0.748, 6.203], [2.919, 1.142, 11.638], [0.506, 1.717, 9.803], [5.527, 8.931, 8.876], [1.324, 0.678, 12.111], [7.337, 3.072, 6.097], [9.196, 7.953, 7.643], [1.437, 8.235, 7.568], [9.699, 9.016, 10.596], [4.287, 3.614, 18.881], [7.957, 6.09, 17.666], [2.711, 1.058, 22.197], [0.958, 7.457, 22.621], [4.833, 3.27, 16.475], [2.714, 10.305, 20.613], [9.573, 9.242, 16.652], [6.212, 10.312, 20.609], [9.71, 1.059, 22.195], [6.211, 7.785, 20.81], [9.79, 10.007, 18.46], [6.211, 1.062, 22.194], [7.255, 0.872, 15.699], [6.616, 8.843, 16.939], [6.211, 2.535, 20.804], [6.417, 10.165, 18.503], [7.962, 8.899, 21.093], [7.962, 5.016, 22.566], [6.211, 6.311, 22.198], [0.963, 3.644, 21.095], [4.462, 5.016, 22.57], [0.882, 4.12, 18.898], [0.78, 10.528, 14.181], [6.45, 1.922, 14.103], [5.328, 6.822, 13.245], [4.543, 6.295, 18.036], [4.253, 4.509, 11.679], [5.801, 1.712, 18.072], [0.961, 5.014, 22.566], [9.712, 7.78, 20.8], [8.24, 0.839, 18.121], [7.964, 7.459, 22.62], [8.004, 9.033, 19.066], [7.962, 3.649, 21.092], [2.711, 7.777, 20.807], [9.671, 3.404, 16.987], [4.46, 8.897, 21.097], [1.11, 2.613, 17.069], [7.962, 10.267, 22.568], [0.96, 10.264, 22.564], [7.991, 3.645, 18.897], [2.711, 2.528, 20.805], [5.636, 0.39, 13.167], [4.522, 9.508, 18.919], [4.459, 7.457, 22.625], [7.796, 2.515, 17.156], [9.712, 2.53, 20.805], [3.3, 1.643, 17.715], [1.393, 8.718, 14.534], [2.734, 5.273, 18.325], [4.461, 3.648, 21.095], [8.101, 9.569, 15.415], [7.146, 3.417, 15.509], [2.595, 10.261, 18.476], [2.711, 6.308, 22.198], [6.211, 5.063, 20.611], [4.46, 2.208, 22.621], [4.462, 10.266, 22.57], [2.46, 7.756, 15.869], [7.96, 2.209, 22.618], [9.709, 10.308, 20.61], [2.404, 4.061, 16.84], [6.172, 6.866, 17.166], [9.712, 5.057, 20.609], [0.961, 2.206, 22.624], [5.701, 5.666, 15.439], [9.406, 4.895, 18.456], [1.019, 9.041, 19.001], [9.711, 6.31, 22.192], [1.724, 6.668, 17.343], [0.962, 8.894, 21.092], [2.713, 5.056, 20.614], [4.692, 6.568, 14.618], [4.644, 7.816, 15.531], [5.677, 4.028, 15.336], [0.806, 0.986, 18.25], [2.775, 9.424, 16.761], [3.267, 6.097, 14.556], [1.082, 1.469, 15.447], [9.403, 10.377, 14.124], [4.528, 2.582, 17.766], [5.19, 3.455, 13.942], [4.172, 3.493, 12.773]]}, "run_times": ["melt and quench of 2 cells with the learned potential PET-MAD, 64 runs (155 atoms): 3,953 to 5,178 s each on 4 vCPUs (AMD EPYC).", "r²SCAN relaxation, 128 runs (155 atoms): 99 to 904 s each on 16 vCPUs (AMD EPYC, Intel Xeon).", "HSE06 single point, 3 runs (155 atoms): 358 to 512 s each on 16 vCPUs (AMD EPYC)."]}